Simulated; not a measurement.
{"material": "amorphous Zn₇₄In₁₃W₁₃ oxide", "family": "amorphous oxide semiconductors", "design": {"base": "Zn", "second": "W", "second_percent": 13, "third": "In", "third_percent": 13, "fourth": null, "fourth_percent": 0}, "nominal_atomic_percent": {"In": 5.59, "O": 56.99, "W": 5.59, "Zn": 31.83}, "method": "One cell of this glass, which learned potentials quenched from the melt and DFT then relaxed. One cell's values scatter about the glass's. Springs kept the hot anions from pairing. So fast a quench leaves more disorder than a real glass has, and the composition may really crystallise or unmix. VASP then calculated the cells in r²SCAN+rVV10 at one k-point, without spin. A learned potential proposes how the ions follow a strain or a field, and directions in which it slides are pinned. That can leave one cell's modulus a fifth too high. The moduli are Voigt's averages, an upper bound. Neighbours are counted within 1.32 times the cation's usual distance to its three nearest anions, and their means are over the cations. The mean bond length averages each kind of bond's median. The formation energy is from the elements' crystals and molecules, with no correction. The electrons' responses are plain r²SCAN's. The spectrum is of independent electrons on a finer mesh, with the empty bands raised by HSE06's shift. Tauc's line is fitted where α is 30,000 to 200,000 per cm, and no gap is given where it ends well below the cells' lowest transitions. The index is at 633 nm, from ε∞ in a finite field, with that spectrum's dispersion.", "check_against_measurements": {"summary": "Against measurements on dense films and bulk glasses of oxides and oxynitrides, this method's mean error, and its root-mean-square error in a change, were: density 1% low and 5% (45 cases); Young's modulus 18% low and 21% (29 cases); index 1% high and 3% (34 cases); dielectric constant κ 3% low and 37% (76 cases); Tauc gap 13% low and 23% (31 cases, and 1 with no value). Over amorphous materials of all sorts, they were 1% high and 2% for 50 bond lengths, and 1% high and 13% for 53 coordination numbers. No formation energy or thermal conductivity was compared.", "properties": {"density": {"bar": "met", "least_change_taken_as_resolved": "12%"}, "Young's modulus": {"bar": "missed, with an error in a change of 21% (23% among films), against a bar of 11% and 64% for predicting no change", "least_change_taken_as_resolved": "26%"}, "refractive index": {"bar": "missed, with an error in a change of 4.1% among films, against a bar of 3.5% and 19% for predicting no change", "least_change_taken_as_resolved": "7%"}, "dielectric constant κ": {"bar": "missed, with an error in a change of 37% (45% among films), against a bar of 15% and 90% for predicting no change", "least_change_taken_as_resolved": "57%"}, "mean bond length": {"bar": "missed, with an error in a change of 2.7% among films, against a bar of 2% and 22% for predicting no change", "least_change_taken_as_resolved": "4%"}, "mean coordination number": {"bar": "missed, with an error in a change of 13% (15% among films), against a bar of 10% and 69% for predicting no change", "least_change_taken_as_resolved": "17%"}}}, "atoms_in_the_cell": {"In": 6, "O": 56, "W": 5, "Zn": 32}, "density_g_per_cm3": 5.926, "youngs_modulus_gpa": 84.39, "mean_coordination": 4.465, "mean_bond_length_angstrom": 1.993, "formation_energy_ev_per_atom": -1.723, "bulk_modulus_gpa": 85.273, "shear_modulus_gpa": 31.605, "failures": [], "structure_from_the_learned_potential": {"cubic_cell_side_angstrom": 10.904, "positions_angstrom": {"In": [[9.117, 5.562, 4.533], [5.334, 5.185, 4.235], [5.025, 0.953, 8.125], [3.92, 0.525, 4.365], [10.541, 4.336, 8.939], [7.224, 6.747, 10.025]], "O": [[10.789, 6.336, 8.268], [3.019, 6.372, 0.72], [9.211, 4.424, 2.574], [1.659, 4.585, 9.765], [6.488, 10.427, 7.557], [2.035, 10.788, 3.637], [3.557, 2.334, 8.313], [7.488, 0.811, 4.621], [3.95, 1.534, 2.476], [4.992, 0.331, 10.243], [7.964, 6.26, 1.083], [8.798, 4.312, 6.175], [8.378, 8.106, 8.895], [9.472, 7.396, 5.851], [3.363, 4.89, 3.087], [2.118, 7.805, 3.116], [2.767, 2.263, 5.016], [4.014, 9.296, 1.307], [9.545, 1.266, 1.827], [5.398, 4.788, 6.295], [4.021, 6.629, 5.183], [6.775, 2.266, 7.807], [5.743, 4.215, 2.377], [10.273, 10.063, 4.452], [7.776, 8.889, 3.044], [2.52, 6.537, 7.359], [6.926, 2.692, 0.486], [9.218, 0.123, 7.363], [1.601, 10.171, 0.718], [9.555, 2.558, 9.369], [0.778, 5.427, 1.862], [9.886, 4.931, 10.879], [0.679, 0.791, 9.779], [0.466, 5.375, 5.014], [1.829, 8.136, 10.155], [1.083, 0.573, 6.702], [0.548, 3.162, 7.401], [5.616, 5.745, 0.013], [7.72, 5.45, 8.487], [8.168, 0.339, 10.264], [4.987, 9.512, 4.394], [0.133, 9.378, 8.667], [7.159, 6.115, 4.175], [4.048, 10.9, 6.42], [1.206, 8.702, 6.029], [6.307, 8.616, 10.725], [5.243, 7.723, 7.404], [1.36, 2.598, 1.908], [10.468, 2.238, 4.395], [2.921, 10.251, 8.765], [4.436, 5.315, 8.605], [9.832, 6.976, 3.04], [5.074, 6.849, 2.474], [6.294, 10.881, 1.838], [10.369, 7.598, 0.457], [3.804, 3.783, 0.518]], "W": [[10.017, 6.104, 1.38], [1.47, 10.001, 9.744], [5.425, 9.976, 0.522], [4.43, 5.481, 1.294], [4.311, 6.238, 7.062]], "Zn": [[0.612, 6.835, 6.38], [10.514, 9.883, 6.487], [5.382, 9.375, 6.369], [8.075, 10.027, 8.74], [10.598, 3.622, 5.759], [7.648, 2.218, 9.551], [10.209, 7.798, 9.455], [7.074, 7.221, 2.579], [2.789, 3.073, 3.268], [3.98, 7.994, 3.717], [8.676, 6.681, 7.389], [1.084, 9.124, 4.075], [7.636, 0.91, 6.523], [7.555, 4.261, 1.539], [2.089, 0.747, 1.847], [7.774, 1.032, 1.18], [9.987, 1.18, 10.79], [7.105, 4.117, 7.165], [2.265, 2.295, 6.941], [2.382, 9.99, 6.822], [1.831, 6.448, 9.231], [6.715, 10.216, 3.772], [5.175, 2.502, 1.36], [10.421, 2.918, 2.538], [9.258, 0.732, 3.838], [1.67, 4.085, 0.704], [3.484, 3.834, 9.416], [9.152, 8.483, 4.245], [2.212, 8.189, 1.2], [1.688, 5.902, 3.606], [10.577, 1.418, 7.989], [1.014, 1.083, 4.807]]}}, "structure_relaxed_by_dft": {"cubic_cell_side_angstrom": 10.88, "positions_angstrom": {"In": [[9.093, 5.554, 4.523], [5.331, 5.166, 4.224], [4.992, 0.927, 8.121], [3.924, 0.525, 4.347], [10.505, 4.332, 8.918], [7.189, 6.73, 10.0]], "O": [[10.757, 6.326, 8.248], [3.004, 6.36, 0.706], [9.178, 4.424, 2.584], [1.649, 4.581, 9.741], [6.468, 10.397, 7.544], [2.043, 10.757, 3.634], [3.549, 2.324, 8.306], [7.458, 0.844, 4.611], [3.938, 1.527, 2.465], [4.978, 0.344, 10.237], [7.96, 6.266, 1.079], [8.78, 4.316, 6.176], [8.348, 8.078, 8.868], [9.444, 7.391, 5.841], [3.353, 4.885, 3.07], [2.098, 7.78, 3.104], [2.777, 2.268, 5.001], [3.979, 9.281, 1.329], [9.524, 1.261, 1.822], [5.376, 4.754, 6.278], [4.027, 6.615, 5.175], [6.734, 2.254, 7.789], [5.737, 4.199, 2.378], [10.244, 10.043, 4.439], [7.771, 8.896, 3.008], [2.512, 6.496, 7.341], [6.908, 2.688, 0.468], [9.198, 0.118, 7.343], [1.548, 10.134, 0.721], [9.537, 2.546, 9.331], [0.769, 5.385, 1.866], [9.856, 4.9, 10.862], [0.718, 0.826, 9.758], [0.454, 5.358, 5.005], [1.865, 8.14, 10.107], [1.081, 0.574, 6.681], [0.562, 3.171, 7.39], [5.607, 5.715, 0.016], [7.733, 5.404, 8.505], [8.171, 0.333, 10.238], [4.983, 9.485, 4.381], [0.13, 9.369, 8.652], [7.142, 6.131, 4.181], [4.046, 0.007, 6.389], [1.209, 8.674, 6.012], [6.285, 8.599, 10.71], [5.244, 7.708, 7.414], [1.346, 2.568, 1.897], [10.442, 2.238, 4.381], [2.932, 10.246, 8.721], [4.462, 5.295, 8.595], [9.824, 6.965, 3.036], [5.067, 6.837, 2.468], [6.271, 10.865, 1.853], [10.396, 7.584, 0.455], [3.783, 3.77, 0.524]], "W": [[9.996, 6.092, 1.377], [1.474, 10.0, 9.714], [5.399, 9.956, 0.542], [4.409, 5.466, 1.301], [4.308, 6.221, 7.051]], "Zn": [[0.627, 6.811, 6.372], [10.489, 9.846, 6.473], [5.373, 9.34, 6.351], [8.051, 9.998, 8.722], [10.579, 3.603, 5.752], [7.629, 2.214, 9.521], [10.177, 7.789, 9.435], [7.056, 7.224, 2.565], [2.773, 3.069, 3.246], [3.958, 7.981, 3.704], [8.667, 6.639, 7.377], [1.072, 9.105, 4.054], [7.614, 0.912, 6.518], [7.538, 4.25, 1.525], [2.084, 0.723, 1.832], [7.753, 1.023, 1.171], [9.978, 1.167, 10.759], [7.076, 4.108, 7.168], [2.27, 2.304, 6.923], [2.389, 9.963, 6.788], [1.838, 6.444, 9.226], [6.707, 10.199, 3.78], [5.163, 2.492, 1.348], [10.392, 2.927, 2.524], [9.236, 0.735, 3.822], [1.664, 4.046, 0.693], [3.479, 3.831, 9.397], [9.121, 8.462, 4.236], [2.175, 8.17, 1.191], [1.674, 5.883, 3.597], [10.561, 1.419, 7.958], [1.018, 1.087, 4.79]]}}, "run_times": ["melt and quench on the learned potential PET-MAD-S 1.6 (with VASP's single points, to correct its pressure), 6 runs (97 to 103 atoms): 2,407 to 4,233 s each on 16 vCPUs (AMD EPYC).", "r²SCAN+rVV10 relaxation in VASP, 6 runs (97 to 103 atoms): 989 to 5,513 s each on 16 vCPUs (AMD EPYC).", "r²SCAN response to a field in VASP, 4 runs (97 to 103 atoms): 1,539 to 3,744 s each on 16 vCPUs (AMD EPYC, Intel Xeon).", "r²SCAN+rVV10 force constants in VASP, 4 runs (97 to 103 atoms): 1,590 to 3,083 s each on 16 vCPUs (AMD EPYC, Intel Xeon).", "r²SCAN+rVV10 elastic constants in VASP, 5 runs (97 to 103 atoms): 2,799 to 4,880 s each on 16 vCPUs (AMD EPYC, Intel Xeon).", "HSE06 levels in VASP, 4 runs (97 to 103 atoms): 286 to 500 s each on 16 vCPUs (AMD EPYC).", "r²SCAN optical spectrum in VASP, 4 runs (97 to 103 atoms): 1,421 to 2,012 s each on 16 vCPUs (AMD EPYC).", "r²SCAN+rVV10 elastic constants in VASP, with no result: 2,646 s on 16 vCPUs (AMD EPYC)."]}